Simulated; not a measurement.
{"formula": "SrCaCrNbO6", "space_group": "Pc", "property": "relaxed structure and formation energy", "method": {"name": "r²SCAN+U (U = 1 eV on Cr)", "program": "dft", "known_error": "On oxides and halides with a U in our tests, it missed measured formation enthalpies by 0.03 eV per atom and volumes by 1% on average. Its competing phases and elements may have used any of our builds. Put on one zero, their energies agreed within 0.13 meV per atom in nine of ten, but about one magnetic run in fifty ended in another state."}, "notes": ["A learned potential took the relaxation's first steps, and DFT finished it. No distortion of lower symmetry was looked for, except any that an order of spins or orbitals brings, so the crystal may be unstable against one.", "The hull is built from a list of measured and predicted phases of these elements, in the same method. Most of those were relaxed by a learned potential and then loosely by DFT, which in a few left the potential's cell as it was.", "The energies of the metals with a U, and of O₂, F₂ and Cl₂, each have a shift that is fitted to measured formation enthalpies.", "A label such as O1 counts that element's sites, in the structure's order.", "Our list of phases has no other structure of this formula, so none was compared.", "The relaxed crystal is itself among the listed phases, one from the Materials Project.", "Its gap is called direct or indirect in the zone of the magnetic cell, which is twice as large as the crystal's primitive cell and folds its bands.", "In our tests on oxides, the gap in r²SCAN with a U missed measured ones by 0.5 eV on average, and was about as often too wide as too narrow.", "r²SCAN+U can choose the wrong magnetic order, or give one to a crystal that really has none."], "structure": {"cell": {"a": 5.507, "b": 5.541, "c": 9.541, "beta": 125.2}, "sites": [["Sr", "2a", 0, 0.2304, 0], ["Ca", "2a", 0.4867, 0.2882, 0.4982], ["Cr", "2a", 0.2462, 0.2488, 0.7494], ["Nb", "2a", 0.7468, 0.2478, 0.2501], ["O", "2a", 0.0707, 0.0372, 0.2872], ["O", "2a", 0.4427, 0.4747, 0.2212], ["O", "2a", 0.4969, 0.0365, 0.7115], ["O", "2a", 0.55, 0.2669, -0.0001], ["O", "2a", 0.9211, 0.2405, 0.4994], ["O", "2a", 1.0024, 0.4755, 0.7801]], "relaxed_in": "r²SCAN+U (U = 1 eV on Cr)", "before_relaxation": {"source": "a calculated one from the Materials Project", "space_group": "Pc", "cell": {"a": 5.58, "b": 5.629, "c": 9.681, "beta": 125.16}, "sites": [["Sr", "2a", 0, 0.2257, 0], ["Ca", "2a", 0.4867, 0.2889, 0.4979], ["Cr", "2a", 0.2453, 0.2485, 0.7494], ["Nb", "2a", 0.7458, 0.2489, 0.2499], ["O", "2a", 0.0751, 0.0417, 0.2888], ["O", "2a", 0.4362, 0.4705, 0.2198], ["O", "2a", 0.4984, 0.0395, 0.7096], ["O", "2a", 0.5529, 0.2695, 0.0002], ["O", "2a", 0.9165, 0.2379, 0.4992], ["O", "2a", 0.9987, 0.4715, 0.782]]}}, "values": {"formation_energy_eV_per_atom": -3.119, "energy_above_hull_meV_per_atom": 13, "band_gap_eV": 2.71, "gap_is_direct": true, "least_direct_gap_eV": 2.71, "density_g_per_cm3": 5.15, "volume_Å3_per_atom": 11.9, "magnetic_order": "antiferromagnetic", "kind_of_order_is_decided_in_this_method": true, "net_moment_μB_per_formula_unit": 0.0, "dimensions_of_bonding": 3, "is_polar": true, "nearest_neighbours_Å": {"Cr–O": 1.98, "Nb–O": 1.98, "Ca–O": 2.4, "Sr–O": 2.49}, "neighbours": {"Sr": "12 O at 2.49 to 3.12 Å [distorted SrO₁₂ cuboctahedron]", "Ca": "10 O (8 at 2.40 to 2.75 and 2 at 3.09 to 3.13 Å) [2 more O at 3.30 to 3.31 Å]", "Cr": "6 O (3 at 1.98, 2 at 1.99 and 1 at 2.00 Å) [CrO₆ octahedron, angles 87 to 93°]", "Nb": "6 O (3 at 1.98 and 3 at 1.99 Å) [NbO₆ octahedron, angles 87 to 93°]", "O1 and O3": "1 Nb at 1.98 to 1.99 Å, 1 Cr at 1.99 to 2.00 Å (Nb–O–Cr 156°), 1 Ca at 2.43 to 2.44 Å and 2 Sr at 2.72 to 2.76 Å", "O2 and O6": "1 Cr at 1.98 Å, 1 Nb at 1.98 to 1.99 Å (Cr–O–Nb 162 to 163°), 1 Sr at 2.51 Å and 2 Ca at 2.60 to 2.75 Å", "O4": "1 Nb at 1.98 Å, 1 Cr at 1.98 Å (Nb–O–Cr 162°), 2 Sr at 2.49 and 3.04 Å and 2 Ca at 2.49 and 3.09 Å", "O5": "1 Nb at 1.99 Å, 1 Cr at 1.99 Å (Nb–O–Cr 156°), 1 Ca at 2.40 Å and 2 Sr at 2.64 and 2.96 Å"}, "shortest_distances_of_other_pairs_Å": {"Ca–Cr": 3.22, "Ca–Nb": 3.24, "Sr–Nb": 3.29, "Sr–Cr": 3.29, "Sr–Ca": 3.79, "Cr–Nb": 3.89}, "lowest_mixture_of_other_formulas": [{"formula": "Ca2CrNbO6", "space_group": "P2_1/c", "share_of_atoms": 0.5, "formation_energy_eV_per_atom": -3.129, "structure_is_from": "our own calculations"}, {"formula": "Sr2CrNbO6", "space_group": "Fm-3m", "share_of_atoms": 0.5, "formation_energy_eV_per_atom": -3.135, "structure_is_from": "the Materials Project"}], "energy_above_that_mixture_meV_per_atom": 13}, "notes_on_the_results": {"notes": ["Through its 12 O, Sr shares faces with 5 Ca, 4 Cr and 4 Nb, an edge with 1 Ca, and corners with 12 Sr. Through its 10 O, Ca shares faces with 5 Sr, 2 Cr and 2 Nb, edges with 1 Sr, 2 Cr and 2 Nb, and corners with 8 Ca. Through its 6 O, Cr shares faces with 4 Sr and 2 Ca, edges with 2 Ca, and corners with 6 Nb. Through its 6 O, Nb shares faces with 4 Sr and 2 Ca, edges with 2 Ca, and corners with 6 Cr.", "The formation energy is relative to fcc Sr (ferromagnetic in r²SCAN, unlike the real metal; the moments lower that metal by about 8 meV per Sr atom), fcc Ca, Cr's fitted energy, bcc Nb and O₂'s fitted energy.", "Occupations of the d shells' natural orbitals, out of 1 for each spin, with U = 1 eV on Cr: Cr, majority 0.98 × 3, 0.30 × 2 and minority 0.24 × 2, 0.11, 0.10 × 2."]}, "run_times": {"relaxation_and_ground_state": ["The learned potential PET-OMat, first guess at the structure, which DFT may not use (20 atoms): 11 s on 4 vCPUs (AMD EPYC).", "r²SCAN+U single point, 4 runs (20 atoms): from 18 s (32 k-points, spin-polarised, light settings) to 30 s (36 k-points, spin-polarised) on 4 vCPUs (AMD EPYC), summing to 95 s.", "r²SCAN+U single point, 15 runs (spin-polarised): from 15 s (20 atoms, 36 k-points, light settings) to 2.0 min (40 atoms, 75 k-points) on 16 vCPUs (AMD EPYC), summing to 7.4 min.", "r²SCAN+U relaxation (20 atoms, 36 k-points, spin-polarised, 5 steps): 18 s on 16 vCPUs (AMD EPYC).", "r²SCAN+U single point with band energies, 3 runs (40 atoms, 75 k-points, spin-polarised): from 76 s (bands at 10 k-points) to 3.4 min (bands at 45 k-points) on 16 vCPUs (AMD EPYC), summing to 6.2 min.", "Together these used 3.8 vCPU-hours."]}}